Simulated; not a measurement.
{"formula": "Hf3SiO8", "space_group": "I-42m", "property": "a calculation that gave no result", "of": {"calculation": "a search for hops corrected by DFT", "settings": {"ion": "Hf", "by": "vacancy", "directions": 1}}, "method": {"name": "a search for hops corrected by DFT, for the crystal as relaxed in r²SCAN", "program": "UPET 0.3.1, and the DFT code"}, "notes": ["The remaining notes are on the crystal's structure and ground state.", "The gap in r²SCAN is typically 20 to 30% too narrow, by our tests."], "structure": {"cell": {"a": 4.934, "c": 10.405}, "sites": [["Hf", "2a", 0, 0, 0], ["Hf", "4d", 0, 0.5, 0.25], ["Si", "2b", 0, 0, 0.5], ["O", "8i", 0.19, 0.19, 0.1614], ["O", "8i", 0.2026, 0.2026, 0.4162]], "relaxed_in": "r²SCAN", "starting_structure": "an ordered model of a disordered alloy, made by putting other elements into a structure from the Materials Project or the Crystallography Open Database and relaxing it with the learned potential PET-OMat"}, "ground_state": {"method": "r²SCAN", "program": "dft", "energy_above_hull_meV_per_atom": 58, "magnetic_order": "none"}, "notes_on_the_results": {"notes": ["No barrier is given for Hf by vacancies, since DFT didn't settle the saddle in 10 steps from the learned potential's structure. The search ran in the learned potential PET-MAD, in a supercell of 96 atoms that repeats every 9.9 Å, with the crystal's lattice held. The vacancy is made by removing Hf⁴⁺, against a uniform background charge. A real vacancy may take a lower charge than that. As the potential relaxes it in this supercell, without DFT, the vacancy can rest in several forms. The lowest turned up only along one of the paths, and is at Hf2. Another, which is 0.85 eV higher, is at Hf2. Another, which is 1.41 eV higher, is at Hf1. In r²SCAN, Hf2 is the lowest, and the form that turned up along a path is as low and Hf1 is 0.36 eV higher. As DFT relaxed the form that turned up along a path, an atom moved 0.8 Å, so its energy may be another form's. Energies are counted from the vacancy's lowest form, and the potential's values, in the same supercell, are in brackets. Those come from structures that the potential relaxed and DFT didn't. The vacancy's hop calculated in r²SCAN is one from Hf2 to Hf2, of 3.49 Å along ⟨110⟩, with its saddle at 3.63 eV (2.70). DFT's steps broke off before they had settled the saddle at 3.63 eV, so that energy is only the last step's, and is no result. The potential's own energies, on structures that it relaxed and DFT didn't, give 2.70 eV in this supercell. Taken as they stand, DFT's give a path in the ab plane at 3.63 eV. That figure comes from a run that broke down, so it is no result. The potential's own figures are also in doubt, since the vacancy's forms shift against each other by 1.59 eV between supercells of 96 and 192 atoms. Within one search, any second potential only recalculates the energies, with no atom moved, and its figures aren't given here."]}, "run_times": {"this_calculation": ["The learned potential PET-MAD, relaxations and nudged elastic bands for a vacancy's hops (95 atoms, at least 1 path, minima and saddles relaxed again with 191 atoms): 26 min on 16 vCPUs (AMD EPYC).", "The learned potential PET-MAD, finite-difference Hessian to precondition DFT's steps, 4 runs (95 atoms): 2.2 to 2.3 min each on 4 vCPUs (AMD EPYC), summing to 9.1 min.", "r²SCAN single point, 25 runs (95 atoms, 1 k-point, charged cell): 22 to 45 s each on 4 vCPUs (AMD EPYC), summing to 15 min.", "Together these used 8.5 vCPU-hours."]}}